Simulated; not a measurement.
{"formula": "Ba2IrSnN", "space_group": "P4/mmm", "property": "electric field gradients and quadrupole couplings", "method": {"name": "r²SCAN+rVV10", "program": "dft", "known_error": "These runs use's own PAW data, which differ from the ground state's."}, "notes": ["The gradients are for atoms at rest. Vzz is the tensor's principal value of largest size. A coupling is the size of eQVzz/h, for the isotope's tabulated quadrupole moment Q (Stone, IAEA, INDC(NDS)-0833, 2021).", "Spin–orbit coupling is left out, which can move the gradients at and beside Ir and Sn. In our tests it moved some heavy elements' by next to nothing, and Bi's in Bi₂Se₃ by over half."], "caution": "Some of these results are doubtful; see the notes after them.", "values": {"sites": {"Ba": {"Vzz_1e21_V_per_m2": 12.8, "asymmetry": 0.86, "isotope": "137Ba", "quadrupole_coupling_size_MHz": 73.0, "highest_NQR_line_MHz": 40.8}, "Ir": {"Vzz_1e21_V_per_m2": -62.8, "asymmetry": 0.0, "Vzz_axis": "along c (towards a neighbouring N)", "isotope": "191Ir", "quadrupole_coupling_size_MHz": 1239, "highest_NQR_line_MHz": 619}, "Sn": {"Vzz_1e21_V_per_m2": 17.9, "asymmetry": 0.0}, "N": {"Vzz_1e21_V_per_m2": -5.84, "asymmetry": 0.0, "isotope": "14N", "quadrupole_coupling_size_MHz": 2.89, "highest_NQR_line_MHz": 2.16}}}, "structure": {"cell": {"a": 6.019, "c": 3.725}, "sites": [["Ba", "2e", 0, 0.5, 0.5], ["Ir", "1a", 0, 0, 0], ["Sn", "1c", 0.5, 0.5, 0], ["N", "1b", 0, 0, 0.5]], "relaxed_in": "r²SCAN+rVV10", "starting_structure": "a calculated one from the Alexandria database"}, "ground_state": {"method": "r²SCAN+rVV10", "program": "dft", "energy_above_hull_meV_per_atom": 145, "magnetic_order": "none"}, "notes_on_the_results": {"notes": ["By Löwdin's projections in the DFT code, Ir's d orbitals hold 7.72 electrons, and dxy + dx²−y² − (dxz + dyz)/2 − dz² is +1.00, with z along the axis of Vzz. These counts move charge from anions to cations, so they compare only between sites with like neighbours, and to about 0.03 electron. A positive imbalance makes Vzz more positive, but uneven p orbitals, which aren't counted, often outweigh it.", "The gradient at Ir is less sure than the known error says.", "At Ba, Sn and N, a coarser mesh of k-points may change the gradient by up to a quarter, or by 0.04 × 10²¹ V/m² where it is small.", "Where the asymmetry is near 1, Vzz's sign and axis say little."]}, "run_times": {"this_property": ["r²SCAN+rVV10 single point with electric field gradients (5 atoms, 2,940 k-points): 53 s on 4 vCPUs (Intel Xeon).", "r²SCAN+rVV10 single point with electric field gradients on a coarser k-mesh as a check (5 atoms, 1,408 k-points): 26 s on 4 vCPUs (Intel Xeon).", "r²SCAN+rVV10 single point (5 atoms, 648 k-points): 22 s on 4 vCPUs (Intel Xeon).", "Together these used 6.7 vCPU-minutes."]}}